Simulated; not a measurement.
{"formula": "Ni2RhCu", "space_group": "P4/mmm", "property": "electric field gradients and quadrupole couplings", "method": {"name": "r²SCAN", "program": "our DFT code", "known_error": "In our tests on 74 crystals, none a known magnet or with a U, 83 quadrupole couplings lay typically 10% from the measured ones, but small ones can be far off, and in four salts with nearly degenerate d orbitals Fe's Mössbauer splittings were mostly 1.6 to 3 times too large."}, "notes": ["The gradients are for atoms at rest. Vzz is the tensor's principal value of largest size. A coupling is the size of eQVzz/h, for the isotope's tabulated quadrupole moment Q (Stone, IAEA, INDC(NDS)-0833, 2021).", "The gradient at Ni is less sure than the known error says. In our repeats of gradients over 0.3 × 10²¹ V/m² that passed our other checks, our DFT code's and VASP's sizes differed by over a quarter at 17 of 48 sites of Ni and 12 of 44 of Ir, against 4% of all others.", "The gradients are those of the magnetic state, whose order, uneven filling of the orbitals or slight distortion can give a site a gradient or an asymmetry that the structure's symmetry forbids. Where it makes a site's atoms differ, the largest is given. An NQR line leaves out the hyperfine field of that order, which would split it.", "The remaining notes are on the crystal's structure and ground state.", "r²SCAN can give a metal moments that are too large, or that the real one lacks, and can choose the wrong order."], "caution": "Some of these results are doubtful; see the notes after them.", "structure": {"cell": {"a": 2.599, "c": 6.926}, "sites": [["Ni", "2g", 0, 0, 0.2579], ["Rh", "1c", 0.5, 0.5, 0], ["Cu", "1d", 0.5, 0.5, 0.5]], "relaxed_in": "r²SCAN", "starting_structure": "a calculated one from the Alexandria database"}, "values": {"sites": {"Ni": {"Vzz_1e21_V_per_m2": -0.96, "asymmetry": 0.0, "isotope": "61Ni", "quadrupole_coupling_size_MHz": 3.77, "highest_NQR_line_MHz": 1.88}, "Rh": {"Vzz_1e21_V_per_m2": -1.42, "asymmetry": 0.0}, "Cu": {"Vzz_1e21_V_per_m2": 0.72, "asymmetry": 0.0, "Vzz_axis": "along c", "isotope": "63Cu", "quadrupole_coupling_size_MHz": 3.83, "highest_NQR_line_MHz": 1.92}}}, "ground_state": {"method": "r²SCAN", "program": "our DFT code", "energy_above_hull_meV_per_atom": 41, "magnetic_order": "ferromagnetic", "kind_of_order_is_decided_in_this_method": false}, "notes_on_the_results": {"notes": ["By Löwdin's projections, Cu's d orbitals hold 9.76 electrons, and dxy + dx²−y² − (dxz + dyz)/2 − dz² is +0.01, with z along the axis of Vzz. These counts move charge from anions to cations, so they compare only between sites with like neighbours, and to about 0.03 electron. A positive imbalance makes Vzz more positive, but uneven p orbitals, which aren't counted, often outweigh it.", "At Ni and Rh, a coarser mesh of k-points may change the gradient by up to a quarter, or by 0.04 × 10²¹ V/m² where it is small.", "The remaining notes are on the crystal's structure and ground state.", "The magnetic order is undecided, since the lowest states are too close to rank with confidence.", "The ground state leaves out spin–orbit coupling, which is strong on Rh, and can change or remove the moments, and with them the order and any gap."]}, "run_times": {"this_property": ["Our DFT code, r²SCAN single point with electric field gradients, 2 runs (4 atoms, spin-polarised): 65 s (8,192 k-points) and 75 s (21,142 k-points) on 16 vCPUs (Intel Xeon).", "Our DFT code, r²SCAN single point (4 atoms, 4,704 k-points, spin-polarised): 1.9 min on 4 vCPUs (Intel Xeon).", "Together these used 45 vCPU-minutes."]}}